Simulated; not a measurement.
{"series": "V on Ga's site in different crystals", "what_changes": "the host, in order of its band gap", "about": "These values are gathered from the members' own records, and the series may have further members that aren't given here. A pair of members is compared in the methods that have both. The methods disagree on it if two put it in opposite orders, each by more than any stated margin, and it's otherwise too close to tell if one is within that margin. Signs are counted likewise. A percentage is null where the mean size is within the margin. Agreement between methods doesn't show that they're right.", "quantities": [{"quantity": "the donor level, at which it stops being positive, in eV below the conduction-band bottom", "methods_and_checks": ["Each member is one guest atom in a supercell at one k-point, corrected for the cell's size, and usually by a larger cell in r²SCAN, which in narrow gaps has four. With VASP its structures were searched for in PBEsol and relaxed in r²SCAN, with rVV10 where that is named. The hybrids HSE06 and DD-RSH-CAM, in our DFT code, start mainly from those and from each other's, and r²SCAN's levels are set against HSE06's band edges, so the three aren't independent. Spin–orbit coupling is left out. Where an element has several sites, members may be on different ones. A value that isn't settled is left out, and the members' own records have further doubts. On 104 measured levels r²SCAN was 14% of the gap off on average, which passed our mark. It missed on 3d metals on a site and in Ge. On 105 measured levels HSE06 was 13% of the gap off on average, which passed our mark. It missed on 3d metals on a site, on interstitials and in Ge. On 98 measured levels DD-RSH-CAM was 16% of the gap off on average, which passed our mark. It missed on 3d metals on a site, on interstitials, in Ge, on single acceptors, on interstitial hydrogen and on 3d metals. The tests of the method as it's run here weren't blind: the calculation, and our rules for which values count, were refined after results on those cases had been seen, though nothing was fitted to them. In earlier blind tests against measurement, all three passed our mark on hydrogen and missed it on single donors, and r²SCAN passed it on 3d metals and missed it on single acceptors. A level in the gap is never negative, so the tally of signs says nothing here."], "members": [{"member": "GaSb (F-43m)", "note": "None was found in HSE06 and DD-RSH-CAM. None is counted, though there may be one, in r²SCAN+rVV10."}, {"member": "GaAlSb2 (P-4m2)", "note": "None was found in HSE06 and DD-RSH-CAM. None is counted, though there may be one, in r²SCAN+rVV10."}, {"member": "GaAs (F-43m)", "note": "None was found in HSE06 and DD-RSH-CAM. None is counted, though there may be one, in r²SCAN."}, {"member": "Ga7AlAs8 (F-43m)", "note": "None was found in each method."}, {"member": "Ga3AlAs4 (P-43m)", "note": "None was found in each method."}, {"member": "GaAlAs2 (P-4m2)", "note": "None was found in each method."}, {"member": "ZnInGaO4 (R3m)", "r²SCAN": 0.37, "HSE06": 0.7, "DD-RSH-CAM": 1.64}, {"member": "GaP (F-43m)", "note": "None was found in each method."}, {"member": "Ga3AlP4 (P-43m)", "note": "None was found in HSE06 and DD-RSH-CAM.", "r²SCAN": 2.15}, {"member": "GaAl3P4 (P-43m)", "note": "None was found in HSE06 and DD-RSH-CAM.", "r²SCAN": 1.99}, {"member": "GaN (P6_3mc)", "r²SCAN": 1.22, "HSE06": 1.5, "DD-RSH-CAM": 1.94}, {"member": "Ga2O3 (C2/m)", "r²SCAN": 1.48, "HSE06": 1.84, "DD-RSH-CAM": 2.95}, {"member": "Ga2O3 (R-3c)", "r²SCAN": 1.64, "HSE06": 2.0, "DD-RSH-CAM": 2.95}, {"member": "GaAl7N8 (Cm)", "r²SCAN": 2.67, "HSE06": 2.98, "DD-RSH-CAM": 3.67}], "agreement": {"margin": 0.05, "all methods": {"on_each_member's_sign": {"agree": 5, "disagree": 0}, "on_each_pair's_order": {"agree": 9, "disagree": 0, "too_close_to_tell": 1}}, "HSE06 against r²SCAN": {"on_each_member's_sign": {"agree": 5, "disagree": 0}, "on_each_pair's_order": {"agree": 10, "disagree": 0}, "mean_difference": 0.328, "mean_absolute_difference_as_percent_of_the_mean_size": 22.2, "mean_absolute_difference_in_changes_between_members_as_percent_of_their_mean_size": 4.2}, "DD-RSH-CAM against r²SCAN": {"on_each_member's_sign": {"agree": 5, "disagree": 0}, "on_each_pair's_order": {"agree": 9, "disagree": 0, "too_close_to_tell": 1}, "mean_difference": 1.15, "mean_absolute_difference_as_percent_of_the_mean_size": 78.2, "mean_absolute_difference_in_changes_between_members_as_percent_of_their_mean_size": 36.1}}}, {"quantity": "the acceptor level, at which it turns negative, in eV above the valence-band top", "methods_and_checks": ["Each member is one guest atom in a supercell at one k-point, corrected for the cell's size, and usually by a larger cell in r²SCAN, which in narrow gaps has four. With VASP its structures were searched for in PBEsol and relaxed in r²SCAN, with rVV10 where that is named. The hybrids HSE06 and DD-RSH-CAM, in our DFT code, start mainly from those and from each other's, and r²SCAN's levels are set against HSE06's band edges, so the three aren't independent. Spin–orbit coupling is left out. Where an element has several sites, members may be on different ones. A value that isn't settled is left out, and the members' own records have further doubts. On 104 measured levels r²SCAN was 14% of the gap off on average, which passed our mark. It missed on 3d metals on a site and in Ge. On 105 measured levels HSE06 was 13% of the gap off on average, which passed our mark. It missed on 3d metals on a site, on interstitials and in Ge. On 98 measured levels DD-RSH-CAM was 16% of the gap off on average, which passed our mark. It missed on 3d metals on a site, on interstitials, in Ge, on single acceptors, on interstitial hydrogen and on 3d metals. The tests of the method as it's run here weren't blind: the calculation, and our rules for which values count, were refined after results on those cases had been seen, though nothing was fitted to them. In earlier blind tests against measurement, all three passed our mark on hydrogen and missed it on single donors, and r²SCAN passed it on 3d metals and missed it on single acceptors. A level in the gap is never negative, so the tally of signs says nothing here."], "members": [{"member": "GaSb (F-43m)", "r²SCAN+rVV10": 0.78, "HSE06": 0.61, "DD-RSH-CAM": 0.47}, {"member": "GaAlSb2 (P-4m2)", "r²SCAN+rVV10": 0.97, "HSE06": 0.74, "DD-RSH-CAM": 0.5}, {"member": "GaAs (F-43m)", "r²SCAN": 1.34, "HSE06": 1.25, "DD-RSH-CAM": 1.17}, {"member": "Ga7AlAs8 (F-43m)", "r²SCAN": 1.41, "HSE06": 1.33, "DD-RSH-CAM": 1.25}, {"member": "Ga3AlAs4 (P-43m)", "r²SCAN": 1.45, "HSE06": 1.33, "DD-RSH-CAM": 1.21}, {"member": "GaAlAs2 (P-4m2)", "r²SCAN": 1.57, "HSE06": 1.42, "DD-RSH-CAM": 1.3}, {"member": "ZnInGaO4 (R3m)", "note": "None was found in each method."}, {"member": "GaP (F-43m)", "r²SCAN": 1.7, "HSE06": 1.61, "DD-RSH-CAM": 1.62}, {"member": "Ga3AlP4 (P-43m)", "r²SCAN": 1.8, "HSE06": 1.68, "DD-RSH-CAM": 1.65}, {"member": "GaAl3P4 (P-43m)", "r²SCAN": 2.03, "HSE06": 1.88, "DD-RSH-CAM": 1.84}, {"member": "GaN (P6_3mc)", "note": "None is counted, though there may be one, in each method."}, {"member": "Ga2O3 (C2/m)", "note": "None was found in r²SCAN and HSE06.", "DD-RSH-CAM": 5.69}, {"member": "Ga2O3 (R-3c)", "note": "None was found in r²SCAN.", "HSE06": 4.62, "DD-RSH-CAM": 5.4}, {"member": "GaAl7N8 (Cm)", "r²SCAN": 4.76, "HSE06": 4.63, "DD-RSH-CAM": 5.18}], "agreement": {"margin": 0.05, "all methods": {"on_each_member's_sign": {"agree": 11, "disagree": 0}, "on_each_pair's_order": {"agree": 49, "disagree": 0, "too_close_to_tell": 6}}, "HSE06 against DD-RSH-CAM": {"on_each_member's_sign": {"agree": 11, "disagree": 0}, "on_each_pair's_order": {"agree": 49, "disagree": 0, "too_close_to_tell": 6}, "mean_difference": -0.0445, "mean_absolute_difference_as_percent_of_the_mean_size": 10.1, "mean_absolute_difference_in_changes_between_members_as_percent_of_their_mean_size": 18.2}, "r²SCAN against DD-RSH-CAM": {"on_each_member's_sign": {"agree": 8, "disagree": 0}, "on_each_pair's_order": {"agree": 24, "disagree": 0, "too_close_to_tell": 4}, "mean_difference": 0.105, "mean_absolute_difference_as_percent_of_the_mean_size": 11.0, "mean_absolute_difference_in_changes_between_members_as_percent_of_their_mean_size": 17.6}, "r²SCAN+rVV10 against DD-RSH-CAM": {"on_each_member's_sign": {"agree": 2, "disagree": 0}, "on_each_pair's_order": {"agree": 0, "disagree": 0, "too_close_to_tell": 1}, "mean_difference": 0.39, "mean_absolute_difference_as_percent_of_the_mean_size": 80.4, "mean_absolute_difference_in_changes_between_members_as_percent_of_their_mean_size": null}}}, {"quantity": "formation energy from the elements at 0 K, with the Fermi level in mid-gap, in eV", "methods_and_checks": ["The guest comes from its element at 0 K, and any atom that it replaces returns to its own, so no compound limits their chemical potentials. The Fermi level is in the middle of HSE06's gap, and each method has its own lowest charge there. The elements have r²SCAN's structures and magnetic orders in each method, but for weak moments and moves worth under 0.05 eV, and any change that r²SCAN found in a larger supercell is added in each. Unless it's noted otherwise, the r²SCAN and rev-vdW-DF2 values are VASP's, shifted by our DFT code's difference from it on single points in r²SCAN. The HSE06 value comes from the same code and supercells as its levels, with no dispersion forces. The rev-vdW-DF2 value comes from single points in VASP on r²SCAN's structures and spins, at each charge within 0.5 eV of the lowest in r²SCAN. HSE06's and rev-vdW-DF2's formation energies haven't been checked against measurements."], "members": [{"member": "GaSb (F-43m)", "note": "HSE06's value rests on elemental V, and a hybrid is poorly suited to a metal with partly filled d bands.", "r²SCAN+rVV10": 1.2, "HSE06": 0.72, "rev-vdW-DF2": 1.65}, {"member": "GaAlSb2 (P-4m2)", "note": "HSE06's value rests on elemental V, and a hybrid is poorly suited to a metal with partly filled d bands.", "r²SCAN+rVV10": 1.21, "HSE06": 0.7, "rev-vdW-DF2": 1.67}, {"member": "GaAs (F-43m)", "note": "HSE06's value rests on elemental V, and a hybrid is poorly suited to a metal with partly filled d bands.", "r²SCAN": 0.76, "HSE06": 0.31, "rev-vdW-DF2": 1.28}, {"member": "Ga7AlAs8 (F-43m)", "note": "HSE06's value rests on elemental V, and a hybrid is poorly suited to a metal with partly filled d bands.", "r²SCAN": 0.76, "HSE06": 0.29, "rev-vdW-DF2": 1.26}, {"member": "Ga3AlAs4 (P-43m)", "note": "HSE06's value rests on elemental V, and a hybrid is poorly suited to a metal with partly filled d bands.", "r²SCAN": 0.77, "HSE06": 0.27, "rev-vdW-DF2": 1.32}, {"member": "GaAlAs2 (P-4m2)", "note": "HSE06's value rests on elemental V, and a hybrid is poorly suited to a metal with partly filled d bands.", "r²SCAN": 0.79, "HSE06": 0.3, "rev-vdW-DF2": 1.31}, {"member": "ZnInGaO4 (R3m)", "note": "The charge in mid-gap is +2 in r²SCAN, +1 in HSE06, +2 in rev-vdW-DF2. HSE06's value rests on elemental V, and a hybrid is poorly suited to a metal with partly filled d bands.", "r²SCAN": -2.19, "HSE06": -2.38, "rev-vdW-DF2": -2.29}, {"member": "GaP (F-43m)", "note": "HSE06's value rests on elemental V, and a hybrid is poorly suited to a metal with partly filled d bands.", "r²SCAN": 0.63, "HSE06": 0.15, "rev-vdW-DF2": 1.08}, {"member": "Ga3AlP4 (P-43m)", "note": "HSE06's value rests on elemental V, and a hybrid is poorly suited to a metal with partly filled d bands.", "r²SCAN": 0.73, "HSE06": 0.2, "rev-vdW-DF2": 1.22}, {"member": "GaAl3P4 (P-43m)", "note": "HSE06's value rests on elemental V, and a hybrid is poorly suited to a metal with partly filled d bands.", "r²SCAN": 0.76, "HSE06": 0.21, "rev-vdW-DF2": 1.27}, {"member": "GaN (P6_3mc)", "note": "HSE06's value rests on elemental V, and a hybrid is poorly suited to a metal with partly filled d bands.", "r²SCAN": -0.42, "HSE06": -0.79, "rev-vdW-DF2": -0.13}, {"member": "Ga2O3 (C2/m)", "note": "HSE06's value rests on elemental V, and a hybrid is poorly suited to a metal with partly filled d bands.", "r²SCAN": -1.98, "HSE06": -2.4, "rev-vdW-DF2": -1.73}, {"member": "Ga2O3 (R-3c)", "note": "The charge in mid-gap is +1 in r²SCAN, +1 in HSE06, +2 in rev-vdW-DF2. HSE06's value rests on elemental V, and a hybrid is poorly suited to a metal with partly filled d bands.", "r²SCAN": -1.93, "HSE06": -2.34, "rev-vdW-DF2": -1.97}, {"member": "GaAl7N8 (Cm)", "note": "The charge in mid-gap is 0 in r²SCAN, 0 in HSE06, +1 in rev-vdW-DF2. HSE06's value rests on elemental V, and a hybrid is poorly suited to a metal with partly filled d bands.", "r²SCAN": 0.12, "HSE06": -0.58, "rev-vdW-DF2": 0.45}], "agreement": {"margin": 0.1, "all methods": {"on_each_member's_sign": {"agree": 13, "disagree": 1}, "on_each_pair's_order": {"agree": 70, "disagree": 0, "too_close_to_tell": 21}}, "rev-vdW-DF2 against HSE06": {"on_each_member's_sign": {"agree": 13, "disagree": 1}, "on_each_pair's_order": {"agree": 70, "disagree": 0, "too_close_to_tell": 21}, "mean_difference": 0.838, "mean_absolute_difference_as_percent_of_the_mean_size": 100.8, "mean_absolute_difference_in_changes_between_members_as_percent_of_their_mean_size": 23.9}, "r²SCAN against HSE06": {"on_each_member's_sign": {"agree": 11, "disagree": 1}, "on_each_pair's_order": {"agree": 46, "disagree": 0, "too_close_to_tell": 20}, "mean_difference": 0.463, "mean_absolute_difference_as_percent_of_the_mean_size": 54.4, "mean_absolute_difference_in_changes_between_members_as_percent_of_their_mean_size": 10.7}, "r²SCAN+rVV10 against HSE06": {"on_each_member's_sign": {"agree": 2, "disagree": 0}, "on_each_pair's_order": {"agree": 0, "disagree": 0, "too_close_to_tell": 1}, "mean_difference": 0.495, "mean_absolute_difference_as_percent_of_the_mean_size": 69.7, "mean_absolute_difference_in_changes_between_members_as_percent_of_their_mean_size": null}}}]}